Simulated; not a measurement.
{"material": "amorphous SiO₂/largely crystalline HfO₂ with an oxide layer of 75% Zr and 25% Pb", "family": "dipole layers between amorphous silica and largely crystalline hafnia", "design": {"dopant": "Zr", "codopant": "Pb", "share": 25}, "added_cations_1e14_per_cm2": {"Pb": 1.81, "Zr": 5.44}, "method": "Learned potentials made this structure. NEP89 quenched the two films, and PET-MAD relaxed them, and then, with every mass set to 25 u, melted the middle of the stack at 5000 K, held it at 3200 K for 4.5 ps, cooled it to 1400 K in 9 ps and then to 100 K, and relaxed it. r²SCAN at 500 eV (PAW, Γ point, dipole correction) then relaxed it for up to 12 steps, towards 0.12 eV/Å. Atoms tagged 0 stayed where the potentials put them, and those tagged 2 moved as one body. The undoped stacks' and crystalline oxides' values were calculated beforehand in the DFT code, with the same PAW files. A threshold shift is the vacuum step of a blank, which is the same stack with a layer of HfO₂, less this stack's.", "check_against_measurements": "This method missed its check: for six elements, differences between mean shifts were 0.32 V off, where 0.25 was allowed and predicting no change gives 0.44. That supports a large change's direction, and not its size. The other quantities are unchecked. No measured shift was compared for Pb. No measured shift was compared for Zr.", "limits": "There is no silicon channel, gate metal or fixed charge, and the layer was put at the interface by hand. The potentials have no explicit long-range electrostatics. PET-MAD's energies favour large dipoles more than r²SCAN's do, so it probably exaggerates differences between layers. The slab's free faces can set its gap. The melt's height is fixed by an assumed volume for each oxide, which the added thickness mostly repeats.", "note": "This is one small glass. Its step scatters from glass to glass by 0.6 to 1.2 V, depending on the layer, so only the mean of many is a prediction. A state's shares are as the DFT code divides it among the atoms, and another division would give other shares.", "zero_of_the_shifts": "The blank only adds HfO₂ to HfO₂, which should shift nothing, yet its vacuum step lies 0.26 ± 0.05 V from that of the stack with no layer, for an unknown cause. So the zero of these shifts is unsure by about that much, and those from the blank were mostly more negative than the measured ones. This layer's mean shift is negative from the blank and positive from the stack with no layer, so the calculation doesn't show which way it moves a threshold.", "threshold_shift_of_all_cells_V": {"mean": -0.246, "standard_error": 0.059, "cells": 128, "mean_from_the_stack_with_no_layer": 0.019}, "r2SCAN": {"vacuum_step_hafnia_less_silica_eV": 0.231, "slab_gap_eV": 3.183, "highest_filled_state_shares": {"Si": 0.0, "O": 0.91, "Hf": 0.04, "Zr": 0.01, "Pb": 0.05}, "lowest_empty_state_shares": {"Si": 0.13, "O": 0.43, "Hf": 0.01, "Zr": 0.03, "Pb": 0.41}, "threshold_shift_V": -1.627, "largest_force_left_eV_per_angstrom": 0.091, "dopants": {"Pb": {"effective_coordination_number": 3.21, "oxygen_bond_angstrom": 2.355, "share_of_its_oxygens_on_Si": 0.38, "share_of_its_oxygens_on_Hf": 0.5}, "Zr": {"effective_coordination_number": 5.27, "oxygen_bond_angstrom": 2.078, "share_of_its_oxygens_on_Si": 0.23, "share_of_its_oxygens_on_Hf": 0.73}}, "Si_O_Si_bridges": 44, "oxygens_on_one_Si": 7, "O_O_bonds": 0}, "structure_from_the_learned_potentials": {"cell_angstrom": [10.5, 10.5, 29.0], "elements": "Si O O Si O O O O O O O O O O Si O O O O Si O Si O Si O O O Si O O Si O Si Si O O O O O Si O O Si Si Si Si Si O O O O O O Si Si O O O Si Si Si Si O O O O O O Si Si O O O O Hf O O Hf Hf O O Hf O O O O O Hf Hf O O Hf Hf O O Hf O O O O O Hf O O O Hf Hf Hf O O Hf O O O Hf O O O O O O O O Hf O Hf Hf Hf Hf O O O O O O O O Hf Hf Hf Hf O O O O O O O Zr O O O Zr Zr O Pb Pb Zr O O Zr O O Zr O O", "tags": "1001111100110100100000001010110110011001000101000001100100111100111110012212212222211111122211212111212122211212122211221122112121112212122211111111111111111111111111", "positions_angstrom": [[4.896, 6.12, 9.496], [6.033, 1.217, 6.173], [3.886, 8.082, 8.489], [3.882, 4.704, 13.421], [1.432, 2.134, 12.092], [8.961, 6.241, 11.648], [9.795, 0.838, 9.611], [10.409, 4.336, 12.701], [4.447, 2.524, 7.899], [1.002, 2.716, 5.136], [3.506, 3.725, 12.116], [7.228, 1.534, 10.264], [8.086, 0.843, 7.858], [1.503, 7.787, 9.613], [3.244, 1.565, 8.429], [6.092, 9.52, 7.705], [3.379, 5.984, 10.012], [9.304, 9.105, 7.907], [6.905, 5.936, 5.901], [1.547, 9.244, 5.74], [5.449, 5.414, 8.152], [9.769, 4.477, 8.368], [0.288, 3.91, 7.268], [2.596, 6.413, 5.863], [6.454, 0.076, 12.277], [10.462, 9.365, 5.46], [7.923, 9.595, 10.068], [6.982, 0.121, 6.875], [3.973, 6.353, 13.115], [5.97, 6.605, 10.479], [2.14, 1.703, 5.751], [9.336, 2.513, 11.438], [3.473, 7.934, 13.2], [4.805, 9.402, 8.676], [7.857, 9.764, 5.807], [8.81, 3.262, 8.918], [2.932, 8.136, 11.671], [8.753, 5.523, 7.678], [1.642, 5.239, 5.265], [2.989, 2.239, 11.607], [5.622, 3.816, 6.0], [9.032, 7.354, 5.844], [8.516, 5.862, 6.114], [6.733, 0.024, 10.699], [4.952, 2.414, 6.348], [10.484, 2.668, 12.551], [9.152, 8.893, 6.272], [4.192, 6.049, 5.843], [2.104, 0.169, 5.199], [2.278, 7.878, 5.158], [9.487, 4.816, 5.253], [2.958, 2.039, 9.966], [10.296, 3.136, 16.357], [5.515, 5.344, 6.516], [2.284, 7.912, 8.24], [5.36, 9.802, 10.137], [2.138, 6.531, 7.418], [2.01, 1.713, 7.387], [8.838, 10.268, 8.886], [2.272, 6.975, 10.795], [10.285, 5.433, 11.385], [8.771, 2.086, 10.01], [3.814, 0.082, 8.267], [1.738, 9.137, 7.343], [10.442, 4.971, 9.796], [10.126, 5.935, 15.966], [4.647, 9.068, 13.303], [3.906, 1.022, 12.195], [5.016, 0.156, 13.067], [0.465, 4.179, 5.678], [3.65, 2.209, 5.401], [5.216, 0.922, 14.452], [7.386, 10.08, 23.798], [2.138, 3.069, 23.815], [7.891, 8.14, 19.686], [2.138, 10.074, 23.803], [4.581, 6.566, 23.864], [2.464, 8.459, 19.757], [6.01, 3.069, 22.324], [9.825, 3.073, 23.861], [7.385, 3.076, 23.791], [0.765, 10.074, 22.331], [9.827, 6.576, 23.855], [4.077, 5.11, 18.596], [6.488, 8.645, 17.945], [8.82, 10.037, 19.762], [1.076, 3.131, 20.188], [5.123, 3.045, 18.608], [7.976, 5.029, 19.665], [2.137, 6.576, 23.814], [4.581, 3.064, 23.859], [0.767, 3.075, 22.34], [2.436, 4.682, 19.764], [8.789, 3.024, 19.728], [10.15, 4.824, 22.046], [5.05, 10.01, 18.567], [2.174, 8.322, 21.852], [1.03, 10.056, 20.211], [6.298, 10.063, 20.209], [7.849, 10.463, 15.549], [7.422, 8.323, 21.846], [0.256, 6.55, 17.736], [10.148, 8.325, 22.04], [1.51, 6.584, 19.82], [2.177, 4.826, 21.858], [8.68, 8.324, 23.428], [3.43, 1.316, 23.437], [7.664, 1.284, 19.675], [4.179, 7.977, 18.856], [7.424, 4.832, 21.842], [2.465, 1.343, 19.768], [4.58, 10.066, 23.862], [8.945, 6.643, 20.394], [9.827, 10.074, 23.854], [8.677, 1.324, 23.425], [7.42, 1.325, 21.84], [3.619, 3.035, 20.034], [6.24, 6.533, 20.207], [10.149, 1.327, 22.041], [4.894, 1.317, 22.04], [5.039, 6.028, 16.29], [7.774, 5.439, 14.663], [4.899, 4.82, 22.049], [3.429, 8.316, 23.437], [6.308, 2.99, 20.225], [5.601, 6.591, 18.222], [8.677, 4.824, 23.429], [10.374, 10.131, 18.405], [6.011, 10.07, 22.329], [7.628, 6.548, 18.214], [6.28, 1.272, 18.202], [9.768, 5.005, 18.557], [2.174, 1.329, 21.852], [4.897, 8.318, 22.046], [3.593, 10.162, 20.011], [7.387, 6.575, 23.808], [1.123, 1.329, 18.305], [0.768, 6.575, 22.337], [6.016, 6.57, 22.334], [3.432, 4.817, 23.442], [9.223, 1.25, 15.77], [2.808, 4.536, 14.622], [9.972, 2.181, 13.981], [6.552, 4.4, 17.934], [3.994, 9.788, 16.675], [2.058, 6.82, 16.728], [0.085, 10.165, 16.245], [3.841, 1.374, 18.149], [10.363, 3.032, 18.377], [9.09, 1.27, 17.881], [4.592, 3.261, 16.472], [2.398, 8.246, 14.34], [4.014, 1.259, 15.988], [9.483, 4.356, 14.962], [5.375, 4.314, 13.887], [7.909, 8.358, 16.11], [7.058, 6.664, 12.614], [3.12, 5.187, 16.521], [9.538, 8.212, 18.046], [2.341, 0.713, 15.261], [2.063, 9.346, 15.995], [7.895, 3.02, 15.566], [1.56, 8.912, 18.012], [6.358, 4.328, 15.689], [1.219, 6.159, 11.655], [1.685, 4.4, 17.891]]}, "structure_after_r2SCAN": {"cell_angstrom": [10.5, 10.5, 29.0], "elements": "Si O O Si O O O O O O O O O O Si O O O O Si O Si O Si O O O Si O O Si O Si Si O O O O O Si O O Si Si Si Si Si O O O O O O Si Si O O O Si Si Si Si O O O O O O Si Si O O O O Hf O O Hf Hf O O Hf O O O O O Hf Hf O O Hf Hf O O Hf O O O O O Hf O O O Hf Hf Hf O O Hf O O O Hf O O O O O O O O Hf O Hf Hf Hf Hf O O O O O O O O Hf Hf Hf Hf O O O O O O O Zr O O O Zr Zr O Pb Pb Zr O O Zr O O Zr O O", "tags": "1001111100110100100000001010110110011001000101000001100100111100111110012212212222211111122211212111212122211212122211221122112121112212122211111111111111111111111111", "positions_angstrom": [[4.929, 6.058, 9.536], [6.033, 1.217, 6.173], [3.886, 8.082, 8.489], [4.094, 4.649, 13.326], [1.532, 2.067, 12.035], [8.999, 6.13, 11.674], [9.82, 0.847, 9.577], [10.557, 4.256, 12.662], [4.447, 2.524, 7.899], [1.002, 2.716, 5.136], [3.655, 3.65, 12.059], [7.257, 1.524, 10.251], [8.086, 0.843, 7.858], [1.504, 7.756, 9.607], [3.244, 1.565, 8.429], [6.092, 9.52, 7.705], [3.39, 5.926, 9.975], [9.304, 9.105, 7.907], [6.905, 5.936, 5.901], [1.547, 9.244, 5.74], [5.449, 5.414, 8.152], [9.769, 4.477, 8.368], [0.288, 3.91, 7.268], [2.596, 6.413, 5.863], [6.558, 0.026, 12.257], [10.462, 9.365, 5.46], [7.959, 9.586, 10.051], [6.982, 0.121, 6.875], [4.099, 6.29, 12.981], [5.998, 6.556, 10.507], [2.14, 1.703, 5.751], [9.4, 2.506, 11.408], [3.606, 7.866, 13.092], [4.805, 9.402, 8.676], [7.857, 9.764, 5.807], [8.805, 3.264, 8.905], [3.046, 8.097, 11.575], [8.753, 5.523, 7.678], [1.642, 5.239, 5.265], [3.091, 2.18, 11.588], [5.622, 3.816, 6.0], [9.032, 7.354, 5.844], [8.516, 5.862, 6.114], [6.771, 0.006, 10.681], [4.952, 2.414, 6.348], [10.588, 2.595, 12.49], [9.152, 8.893, 6.272], [4.192, 6.049, 5.843], [2.104, 0.169, 5.199], [2.278, 7.878, 5.158], [9.487, 4.816, 5.253], [2.997, 2.021, 9.953], [10.589, 3.021, 16.243], [5.515, 5.344, 6.516], [2.284, 7.912, 8.24], [5.39, 9.806, 10.122], [2.138, 6.531, 7.418], [2.01, 1.713, 7.387], [8.854, 10.275, 8.879], [2.312, 6.937, 10.764], [10.348, 5.382, 11.383], [8.793, 2.088, 9.998], [3.814, 0.082, 8.267], [1.738, 9.137, 7.343], [10.486, 4.944, 9.777], [10.398, 5.834, 15.895], [4.759, 9.013, 13.238], [4.003, 0.95, 12.14], [5.117, 0.105, 13.031], [0.465, 4.179, 5.678], [3.65, 2.209, 5.401], [5.36, 0.906, 14.381], [7.771, 9.973, 23.663], [2.524, 2.962, 23.68], [8.238, 8.03, 19.557], [2.524, 9.966, 23.668], [4.967, 6.459, 23.73], [2.818, 8.355, 19.631], [6.396, 2.962, 22.189], [10.211, 2.966, 23.726], [7.771, 2.969, 23.657], [1.151, 9.967, 22.197], [10.213, 6.469, 23.72], [4.398, 5.028, 18.484], [6.819, 8.534, 17.796], [9.169, 9.934, 19.663], [1.43, 3.018, 20.05], [5.45, 2.945, 18.499], [8.306, 4.911, 19.542], [2.523, 6.469, 23.679], [4.967, 2.957, 23.724], [1.153, 2.968, 22.206], [2.778, 4.574, 19.65], [9.141, 2.905, 19.621], [10.536, 4.716, 21.911], [5.395, 9.91, 18.428], [2.56, 8.214, 21.717], [1.396, 9.962, 20.081], [6.65, 9.947, 20.058], [8.098, 10.334, 15.443], [7.808, 8.216, 21.712], [0.562, 6.432, 17.67], [10.534, 8.218, 21.905], [1.847, 6.476, 19.693], [2.563, 4.719, 21.724], [9.066, 8.217, 23.294], [3.815, 1.209, 23.302], [8.006, 1.178, 19.551], [4.517, 7.871, 18.718], [7.809, 4.724, 21.708], [2.8, 1.235, 19.641], [4.966, 9.959, 23.727], [9.297, 6.53, 20.243], [10.212, 9.967, 23.72], [9.062, 1.217, 23.291], [7.806, 1.217, 21.705], [3.965, 2.933, 19.916], [6.595, 6.416, 20.063], [10.535, 1.22, 21.907], [5.28, 1.21, 21.905], [5.33, 5.938, 16.163], [8.012, 5.333, 14.632], [5.285, 4.713, 21.914], [3.815, 8.209, 23.302], [6.673, 2.917, 20.08], [5.942, 6.499, 18.083], [9.063, 4.716, 23.294], [10.696, 10.029, 18.311], [6.397, 9.963, 22.194], [7.967, 6.44, 18.069], [6.6, 1.18, 18.088], [10.073, 4.87, 18.428], [2.559, 1.222, 21.717], [5.283, 8.21, 21.912], [3.945, 10.056, 19.863], [7.773, 6.468, 23.673], [1.457, 1.216, 18.162], [1.154, 6.467, 22.202], [6.402, 6.463, 22.199], [3.818, 4.71, 23.307], [9.45, 1.123, 15.691], [3.068, 4.447, 14.554], [10.117, 2.053, 13.898], [6.852, 4.308, 17.779], [4.223, 9.714, 16.554], [2.335, 6.735, 16.612], [0.318, 10.021, 16.148], [4.164, 1.289, 18.044], [10.694, 2.917, 18.264], [9.399, 1.161, 17.786], [4.837, 3.182, 16.359], [2.513, 8.125, 14.214], [4.15, 1.184, 15.918], [9.733, 4.262, 14.921], [5.636, 4.343, 13.706], [8.31, 8.211, 15.992], [7.113, 6.502, 12.739], [3.418, 5.113, 16.442], [9.86, 8.109, 17.949], [2.521, 0.585, 15.145], [2.286, 9.21, 15.897], [8.141, 2.91, 15.513], [1.871, 8.805, 17.909], [6.594, 4.193, 15.597], [1.262, 6.149, 11.646], [1.997, 4.315, 17.778]]}, "run_times": ["melt and quench of 2 cells with the learned potential PET-MAD, 64 runs (166 atoms): 2,293 to 5,320 s each on 4 vCPUs (AMD EPYC, Intel Xeon).", "r²SCAN relaxation, 128 runs (166 atoms): 128 to 1,080 s each on 16 vCPUs (AMD EPYC, Intel Xeon).", "HSE06 single point, 4 runs (166 atoms): 468 to 737 s each on 16 vCPUs (AMD EPYC, Intel Xeon)."]}